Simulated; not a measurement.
{"formula": "MnNi8", "space_group": "I4/mmm", "property": "plasma frequency and Fermi velocity", "method": {"name": "r²SCAN", "program": "The DFT code and BoltzTraP2 26.3.1", "known_error": "In our tests on 28 metals, its plasma frequencies missed the measured ones by 13% in the median and were mostly too high, most of all in the magnets Fe and FeSn, at 1.7 and 2.6 times the measured."}, "notes": ["BoltzTraP2 interpolated the bands from 513 irreducible k-points. The sums over the Fermi surface are at 300 K, without spin–orbit coupling. The plasma frequency is Drude's, unscreened. All electrons are taken to have one mean free path λ, which isn't calculated. Correlations that make electrons heavier are left out.", "These are the figures of the magnetic order that is given, and can change much with that order.", "The remaining notes are on the crystal's structure and ground state.", "r²SCAN can give a metal moments that are too large, or that the real one lacks, and can choose the wrong order."], "values": {"plasma_frequency_eV": 5.79, "rms_fermi_velocity_1e5_m_per_s": 4.13, "resistivity_times_mean_free_path_1e-16_ohm_m2": 8.55, "lowest_plasma_frequency_eV": 5.68, "highest_plasma_frequency_eV": 5.84, "resistivity_times_mean_free_path_along_best_axis_1e-16_ohm_m2": 8.54, "resistivity_times_mean_free_path_along_worst_axis_1e-16_ohm_m2": 8.56, "spin_polarisation_of_current_percent": 69}, "structure": {"cell": {"a": 7.45, "c": 3.503}, "sites": [["Mn", "2a", 0, 0, 0], ["Ni", "8h", 0.3315, 0.3315, 0], ["Ni", "8i", 0.3353, 0, 0]], "relaxed_in": "r²SCAN", "starting_structure": "a calculated one from the Alexandria database"}, "ground_state": {"method": "r²SCAN", "program": "dft", "energy_above_hull_meV_per_atom": 12, "magnetic_order": "ferromagnetic"}, "notes_on_the_results": {"notes": ["The plasma frequency is 5.84 eV in the ab plane and 5.68 along c, with a root mean square of 5.79.", "The resistivity times λ is 8.56 × 10⁻¹⁶ Ω m² in the ab plane and 8.54 along c, with a harmonic mean of 8.55.", "The mean plasma frequency is 5.32 eV for the majority spin and 2.28 eV for the minority spin, which add in squares. In these sums the two spins have 0.15 and 0.66 states per eV and atom, with root-mean-square velocities of 8.78 and 1.81 × 10⁵ m/s. With one relaxation time, the current's spin polarisation is 69%, in favour of the majority spin."]}, "run_times": {"this_property": ["r²SCAN single point with band energies, 6 runs (9 atoms, 1,029 k-points, spin-polarised): from 16 s (bands at 210 k-points) to 24 s (bands at 320 k-points) on 16 vCPUs (AMD EPYC), summing to 1.9 min.", "BoltzTraP2, band interpolation and Boltzmann transport, 3 runs (9 atoms): from 40 s (17 bands, 110 irreducible k-points) to 52 s (18 bands, 210 irreducible k-points) on 4 vCPUs (AMD EPYC), summing to 2.3 min.", "Together these used 40 vCPU-minutes."]}}